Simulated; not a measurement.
{"formula": "Sr3Ir4Ga4", "space_group": "I-43m", "property": "Raman spectrum", "method": {"name": "harmonic modes at Γ, from force constants by perturbation theory in r²SCAN", "program": "The DFT code, with our own scripts for the modes and their symmetries", "known_error": "In our tests on 8 metals, half of 23 measured Raman lines were met within 2.1%, but three were 13 to 15% off."}, "notes": ["The lines' areas aren't calculated.", "The k-points can move a metal's low modes far: in our tests a denser mesh raised one by half in one metal, and made a large imaginary one real in another.", "The values leave out spin–orbit coupling."], "caution": "Some of these results are doubtful; see the notes after them.", "values": {"lines_allowed_by_symmetry": 9, "strongest_line_cm-1": null, "strongest_line_percent_of_area": null, "strongest_line_efficiency_1e-9_per_cm_per_sr": null, "total_efficiency_1e-9_per_cm_per_sr": null, "lines": [{"frequency_cm-1": 64, "symmetry": "T2", "kinetic_energy_and_motion": "Sr 80%, Ir 17%"}, {"frequency_cm-1": 105, "symmetry": "T2", "kinetic_energy_and_motion": "Sr 48%, Ga 39%"}, {"frequency_cm-1": 109, "symmetry": "A1", "kinetic_energy_and_motion": "Ir 74%, Ga 26%"}, {"frequency_cm-1": 110, "symmetry": "E", "kinetic_energy_and_motion": "Ir 59%, Ga 41%"}, {"frequency_cm-1": 150, "symmetry": "T2", "kinetic_energy_and_motion": "Ir 96%"}, {"frequency_cm-1": 156, "symmetry": "E", "kinetic_energy_and_motion": "Ga 59%, Ir 41%"}, {"frequency_cm-1": 185, "symmetry": "T2", "kinetic_energy_and_motion": "Sr 51%, Ga 46%"}, {"frequency_cm-1": 258, "symmetry": "T2", "kinetic_energy_and_motion": "Ga 88%"}, {"frequency_cm-1": 268, "symmetry": "A1", "kinetic_energy_and_motion": "Ga 74%, Ir 26%"}], "optical_modes_by_where_symmetry_allows_them": {"Raman": "2A1 + 2E", "Raman and infrared": "5T2", "neither Raman nor infrared": "3T1"}}, "structure": {"cell": {"a": 7.75}, "sites": [["Sr", "6b", 0, 0.5, 0.5], ["Ir", "8c", 0.1279, 0.1279, 0.1279], ["Ga", "8c", 0.3086, 0.3086, 0.3086]], "relaxed_in": "r²SCAN", "starting_structure": "a calculated one from the Materials Project"}, "ground_state": {"method": "r²SCAN", "program": "dft", "energy_above_hull_meV_per_atom": 6, "magnetic_order": "none"}, "notes_on_the_results": {"notes": ["In r²SCAN the crystal has no gap, so any laser would be in resonance.", "A separate calculation of its harmonic spectrum, by frozen waves, found no imaginary mode at its own wavevectors."]}, "run_times": {"this_property": ["r²SCAN DFPT Γ-point phonons with their ground state (11 atoms, 8×8×8 k-mesh): 8.7 min on 16 vCPUs (AMD EPYC)."]}}